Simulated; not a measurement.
{"formula": "MgNiRh4Al2", "space_group": "P4/mmm", "property": "magnetocrystalline anisotropy and orbital moments", "method": {"name": "r²SCAN with spin–orbit coupling, in the projected form, by second variation, summed by tetrahedra", "program": "dft", "known_error": "On 20 ferromagnetic metals in our tests, given their measured structures and orders, it had the measured easy direction for 16 and the anisotropy constant within a factor of two for 10, but another order can reverse its sign. r²SCAN has no unique form for spins that can tilt. On 60 random magnets with small cells, in the DFT code but with smearing, older PAW data and coarser k-meshes, the spin–orbit part in its multicollinear form, which we trust less, differed from the projected form's by a median of 21%, and had the other sign for 6. In the projected form, second variation came within 10% of self-consistent runs for 56 of the 58 of those that had both."}, "notes": ["The anisotropy is for 0 K, and includes the dipolar energy. We haven't tested the orbital moments against measurements.", "The remaining notes are on the crystal's structure and ground state.", "r²SCAN can give a metal moments that are too large, or that the real one lacks, and can choose the wrong order."], "structure": {"cell": {"a": 4.222, "c": 5.975}, "sites": [["Mg", "1a", 0, 0, 0], ["Ni", "1d", 0.5, 0.5, 0.5], ["Rh", "4i", 0, 0.5, 0.2583], ["Al", "1b", 0, 0, 0.5], ["Al", "1c", 0.5, 0.5, 0]], "relaxed_in": "r²SCAN", "starting_structure": "a calculated one from the Open Quantum Materials Database"}, "values": {"anisotropy_constant_MJ_per_m3": -0.21, "anisotropy_energy_meV_per_magnetic_atom": -0.14, "easy_plane_at_right_angles_to": "c", "direction_is_clear_of_the_k_point_error": true, "field_that_turns_it_out_of_the_plane_T": 2.1, "spin_magnetisation_T": 0.25, "orbital_moments_μB": {"spins along c": {"Ni": 0.094, "Rh": 0.018}, "spins along a": {"Ni": 0.095, "Rh": 0.015}}}, "ground_state": {"method": "r²SCAN", "program": "dft", "energy_above_hull_meV_per_atom": 21, "magnetic_order": "ferromagnetic"}, "notes_on_the_results": {"notes": ["Spin–orbit coupling is added to the collinear state by second variation. In r²SCAN the spin moments within atomic spheres are Ni 1.20, Rh 0.33 μB. The magnetic atoms are taken to be those of Ni.", "The spins lie in the plane at right angles to c. Along c they cost 0.136 meV per magnetic atom more, so K = −0.205 MJ/m³, to within about 0.050 from the k-points and how they are summed.", "In meV per magnetic atom, the energy along a less that along c is made of −0.114 from spin–orbit coupling in second variation with smearing, −0.020 from removing the smearing and −0.002 from the dipolar fields between the atoms (without a sample's shape). Half the change in each element's spin–orbit energy is Mg +0.000, Ni +0.107, Rh −0.206, Al +0.001. That splits what two elements cause together equally between them, and would add up to the first part if second order were exact.", "Orbital moments are means over a site's atoms, projected on orthogonalised (Löwdin) atomic orbitals, in second variation, and positive where parallel to the atom's spin.", "As a magnet it has no easy axis, and so no magnetic hardness.", "The dipolar part is summed over the spin density of the run without spin–orbit coupling. It leaves out each atom's field on itself, taking an atom to be all the points that lie nearest to it.", "In its projected form, r²SCAN sees the spin density only along the direction that is being tested, so a tilt of the spins away from that direction has no exchange field.", "The finest k-mesh has 4,536 points. The directions' energies are summed on it by tetrahedra, which have no smearing but converge more slowly with the k-mesh. The density, the spin and orbital moments and the elements' shares have a Gaussian smearing of 0.1 eV. The PAW data and the cutoff, of 528 eV, are the defaults of the DFT code."]}, "run_times": {"this_property": ["r²SCAN single point (8 atoms, 567 k-points, spin-polarised): 19 s on 4 vCPUs (Intel Xeon).", "NumPy and SciPy, dipolar sum over the spin density: 3 s on 4 vCPUs (Intel Xeon).", "r²SCAN single point with force-theorem magnetic anisotropy, continued from the converged state (8 atoms, 567 k-points, 4,536-point k-mesh for the non-self-consistent bands, spin-polarised): 2.4 min on 4 vCPUs (Intel Xeon).", "Together these used 11 vCPU-minutes."]}}